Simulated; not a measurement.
{"formula": "Ta2Co2RuIrZn2", "space_group": "P-4m2", "property": "electric field gradients and quadrupole couplings", "method": {"name": "r²SCAN", "program": "dft", "known_error": "In our tests on 74 crystals, none a known magnet or with a U, 83 quadrupole couplings lay typically 10% from the measured ones, but small ones can be far off, and in four salts with nearly degenerate d orbitals Fe's Mössbauer splittings were mostly 1.6 to 3 times too large."}, "notes": ["Spin–orbit coupling is left out, which can move the gradients at and beside Ta and Ir. In our tests it moved some heavy elements' by next to nothing, and Bi's in Bi₂Se₃ by over half.", "The gradients are those of the magnetic state, whose order, uneven filling of the orbitals or slight distortion can give a site a gradient or an asymmetry that the structure's symmetry forbids.", "The remaining notes are on the crystal's structure and ground state.", "r²SCAN puts the magnetic metals Cr, Fe and Co too low in energy beside many of their compounds, so one that has been made can seem unstable, most of all where that element is among its competing phases.", "r²SCAN can give a metal moments that are too large, or that the real one lacks, and can choose the wrong order."], "caution": "Some of these results are doubtful; see the notes after them.", "values": {"sites": null}, "structure": {"cell": {"a": 4.29, "c": 6.04}, "sites": [["Ta", "2g", 0, 0.5, 0.2479], ["Co", "1a", 0, 0, 0], ["Co", "1c", 0.5, 0.5, 0.5], ["Ru", "1b", 0.5, 0.5, 0], ["Ir", "1d", 0, 0, 0.5], ["Zn", "2g", 0, 0.5, 0.7523]], "relaxed_in": "r²SCAN", "starting_structure": "a calculated one from the Open Quantum Materials Database"}, "ground_state": {"method": "r²SCAN", "program": "dft", "energy_above_hull_meV_per_atom": 36, "magnetic_order": "ferrimagnetic", "kind_of_order_is_decided_in_this_method": false}, "notes_on_the_results": {"notes": ["The gradients are for atoms at rest. Vzz is the tensor's principal value of largest size, in 10²¹ V/m², and η its asymmetry. C_Q is the size of eQVzz/h, for ¹⁹¹Ir, which has spin 3/2 and Q = +816 mb (Stone, IAEA, INDC(NDS)-0833, 2021). A site's number counts its element's sites in the structure's order. None is given as a value, since a gradient at Ir didn't settle.", "The gradient at Ir didn't settle, since its Vzz of about −0.96 changes by 0.41 on a coarser mesh of k-points.", "Vzz at other sites: Ta +2.95 (with η = 0.80, so of unsure sign), Co1 +0.68, Co2 −2.02, Ru +0.21, Zn −0.09. Vzz at Ru is unsure, since it changes much with the k-points.", "At another element's site that isn't called unsure, a coarser mesh of k-points may change the gradient by up to a quarter, or by 0.04 × 10²¹ V/m² where it is small."]}, "run_times": {"this_property": ["r²SCAN single point with electric field gradients, 2 runs (8 atoms, spin-polarised, 800 eV cutoff): 2.9 min (1,694 k-points) and 4.9 min (3,528 k-points) on 16 vCPUs (AMD EPYC)."]}}